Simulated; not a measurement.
{"formula": "MnIrPd6", "space_group": "Fm-3m", "property": "relaxed structure and formation energy", "method": {"name": "r²SCAN", "program": "dft", "known_error": "On magnetic metals in our tests, it missed measured formation enthalpies by 0.08 eV per atom and volumes by 2% on average. Its competing phases and elements may have used any of our builds. Put on one zero, their energies agreed within 0.13 meV per atom in nine of ten, but about one magnetic run in fifty ended in another state."}, "notes": ["A learned potential took the relaxation's first steps, and DFT finished it. No distortion of lower symmetry was looked for, except any that an order of spins or orbitals brings, so the crystal may be unstable against one.", "The values with spin–orbit coupling rest on a further run, with no atom moved and the spins started along c. All the others leave it out.", "The hull is built from a list of measured and predicted phases of these elements, in the same method. Most of those were relaxed by a learned potential and then loosely by DFT, which in a few left the potential's cell as it was.", "In our tests the cohesive energies of 22 transition metals missed by 0.4 eV per atom on average, and a compound carries its elements' errors in proportion.", "The states at the Fermi level are averaged over about 0.1 eV.", "Our list of phases has no other structure of this formula, so none was compared.", "r²SCAN can give a metal moments that are too large, or that the real one lacks, and can choose the wrong order."], "values": {"formation_energy_eV_per_atom": -0.139, "energy_above_hull_meV_per_atom": 58, "cohesive_energy_eV_per_atom": 4.51, "band_gap_eV": 0.0, "states_at_fermi_level_per_eV_per_atom": 1.09, "unenhanced_sommerfeld_coefficient_mJ_per_K2_per_mol_of_atoms": 2.56, "density_g_per_cm3": 12.46, "volume_Å3_per_atom": 14.76, "magnetic_order": "antiferromagnetic", "kind_of_order_is_decided_in_this_method": true, "net_moment_μB_per_formula_unit": 0.0, "formation_energy_with_spin_orbit_eV_per_atom": -0.147, "band_gap_with_spin_orbit_eV": 0.0, "states_at_fermi_level_with_spin_orbit_per_eV_per_atom": 1.07, "dimensions_of_bonding": 3, "is_polar": false, "nearest_neighbours_Å": {"Ir–Pd": 2.75, "Mn–Pd": 2.75}, "neighbours": {"Mn": "12 Pd at 2.75 Å [cuboctahedron]", "Ir": "12 Pd at 2.75 Å [cuboctahedron]", "Pd": "2 Mn at 2.75 Å, 2 Ir at 2.75 Å and 8 Pd at 2.75 Å [cuboctahedron]"}, "shortest_distances_of_other_pairs_Å": {"Mn–Ir": 3.89}, "lowest_mixture_of_other_formulas": [{"formula": "MnPd7", "space_group": "Fm-3m", "share_of_atoms": 0.5, "formation_energy_eV_per_atom": -0.198, "structure_is_from": "OQMD"}, {"formula": "MnPd5", "space_group": "Cmmm", "share_of_atoms": 0.375, "formation_energy_eV_per_atom": -0.261, "structure_is_by_analogy": true}, {"formula": "Ir", "share_of_atoms": 0.125}], "energy_above_that_mixture_meV_per_atom": 58}, "structure": {"cell": {"a": 7.788}, "sites": [["Mn", "4a", 0, 0, 0], ["Ir", "4b", 0.5, 0.5, 0.5], ["Pd", "24d", 0, 0.25, 0.25]], "relaxed_in": "r²SCAN", "before_relaxation": {"source": "a calculated one from the Open Quantum Materials Database", "space_group": "Fm-3m", "cell": {"a": 7.853}, "sites": [["Mn", "4a", 0, 0, 0], ["Ir", "4b", 0.5, 0.5, 0.5], ["Pd", "24d", 0, 0.25, 0.25]]}}, "notes_on_the_results": {"notes": ["The formation energy is relative to antiferromagnetic δ-Mn (lower in r²SCAN than its usual form), fcc Ir and fcc Pd (ferromagnetic in r²SCAN, unlike the real metal; the moments lower that metal by about 10 meV per Pd atom)."]}, "run_times": {"relaxation_and_ground_state": ["The learned potential PET-OMat, first guess at the structure, which DFT may not use (8 atoms): 8 s on 4 vCPUs (Intel Xeon).", "r²SCAN single point, 7 runs (8 atoms, spin-polarised): from 6 s (4×4×4 k-mesh) to 13 s (9×9×9 k-mesh) on 4 vCPUs (AMD EPYC), summing to 66 s.", "r²SCAN single point, 3 runs (16 atoms, spin-polarised): from 10 s (216 k-points, light settings) to 27 s (512 k-points) on 16 vCPUs (AMD EPYC), summing to 47 s.", "r²SCAN relaxation (8 atoms, 7×7×7 k-mesh, spin-polarised, 4 steps): 14 s on 4 vCPUs (AMD EPYC).", "r²SCAN single point with band energies (16 atoms, 512 k-points, bands at 100 k-points, spin-polarised): 55 s on 16 vCPUs (AMD EPYC).", "r²SCAN single point with density of states (16 atoms, 72 k-points, 576-point k-mesh for the density of states, spin-polarised): 19 s on 16 vCPUs (AMD EPYC).", "r²SCAN+SOC single point with density of states (16 atoms, 72 k-points, 576-point k-mesh for the density of states): 60 s on 16 vCPUs (AMD EPYC).", "Together these used 54 vCPU-minutes."]}}